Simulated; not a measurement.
{"formula": "KBePuSe3", "space_group": "P2_1/m", "property": "magnetic ground state among collinear orders", "method": {"name": "r²SCAN+rVV10", "program": "dft", "known_error": "On compounds of Ce, Yb and the actinides in our tests, it told rightly whether a magnet has a net moment or is an antiferromagnet in 29 of 41, and gave moments to 30 of 43 that have no magnetic order."}, "notes": ["The moments are spins alone, and a site's is that within a sphere whose radius is about 0.4 of its atom's shortest bond.", "A label such as Se1 counts that element's sites, in the structure's order.", "The values with spin–orbit coupling rest on a further run, with no atom moved and the spins started along c. All the others leave it out. A small change in an actinide's spin doesn't show that the coupling matters little.", "A partly filled 5f shell has several states in r²SCAN, and a calculation can end in one that is up to 0.1 eV per atom above the lowest, with another gap and another ranking of the magnetic orders.", "The moments on plutonium are the spins alone, without the orbital moment, which opposes the spin and is usually as large or larger. The real moments on plutonium, and their order, may be quite different, or they may vanish. With five 5f electrons plutonium's real moment is about 1 μB at most, and with six it is zero, so a larger spin here doesn't mean a larger real moment.", "r²SCAN puts the filled 5f levels of plutonium too high and the empty ones too low, so the real gap may be much wider than r²SCAN's."], "caution": "Some of these results are doubtful; see the notes after them.", "structure": {"cell": {"a": 9.231, "b": 4.04, "c": 9.243, "beta": 104.86}, "sites": [["K", "2e", 0.1919, 0.25, 0.2294], ["Be", "2e", 0.0736, 0.25, 0.6046], ["Pu", "2e", 0.6675, 0.25, 0.1536], ["Se", "2e", 0.1063, 0.25, 0.8471], ["Se", "2e", 0.5504, 0.25, 0.8312], ["Se", "2e", 0.8309, 0.25, 0.4779]], "relaxed_in": "r²SCAN+rVV10", "starting_structure": "a calculated one from the Alexandria database"}, "values": {"magnetic_order": "ferromagnetic", "kind_of_order_is_decided_in_this_method": false, "net_moment_μB_per_formula_unit": 5.0, "magnetisation_T": 0.35, "site_moments_μB": {"Pu": 4.8, "Se1": -0.03, "Se2": -0.08}, "with_spin_orbit": {"sizes_of_spin_moments_μB": {"Pu": 4.63}, "net_spin_moment_μB_per_formula_unit": 4.86}, "without_it_on_the_same_k_points": {"sizes_of_spin_moments_μB": {"Pu": 4.8}, "net_spin_moment_μB_per_formula_unit": 5.0}, "list_of_orders": [{"order": "parallel spins", "energy_meV_per_magnetic_atom": 0}, {"order": "spins opposed in none of the Pu–Pu pairs at 4.04 Å, none at 4.15 Å, all at 7.67 Å and none at 7.91 Å", "energy_meV_per_magnetic_atom": 0.0}, {"order": "spins opposed in none of the Pu–Pu pairs at 4.04 Å, none at 4.15 Å, none at 7.67 Å and all at 7.91 Å", "energy_meV_per_magnetic_atom": 0.3}, {"order": "spins opposed in none of the Pu–Pu pairs at 4.04 Å, none at 4.15 Å, all at 7.67 Å and all at 7.91 Å", "energy_meV_per_magnetic_atom": 0.4}, {"order": "spins opposed in all of the Pu–Pu pairs at 4.04 Å, half at 4.15 Å, half at 7.67 Å and half at 7.91 Å", "energy_meV_per_magnetic_atom": 15.7}]}, "ground_state": {"method": "r²SCAN+rVV10", "program": "dft", "energy_above_hull_meV_per_atom": 79}, "notes_on_the_results": {"notes": ["By their coarse meshes of k-points, the list's energies can be several meV off.", "The magnetic order is undecided, since the lowest states are too close to rank with confidence. One of them has opposed spins and no net moment, and the values are for another.", "This is the lowest state found from ten collinear starts. The list's distances and energies, per Pu, are from rougher runs with fewer k-points, on the structure relaxed from parallel spins. With the full k-points, and relaxed only where that promised a gain, the best other state lies within 0.1 meV per Pu of it. In the rougher runs, an opposed order at +3.0 meV per Pu has a gap in r²SCAN+rVV10 that is 0.16 eV wider than parallel spins'. The list leaves out further states, from +2.9 up."]}}